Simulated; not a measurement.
{"formula": "Ca2CuAg", "space_group": "P4/mmm", "property": "orbital make-up of the electronic states", "method": {"name": "r²SCAN, with Löwdin's projections of the states", "program": "our DFT code", "known_error": "In our tests on 61 crystals, our DFT code and VASP agreed within 0.05 eV on a centre and 1 point on a share nine times in ten, but another choice of orbitals often changes a share by 10 to 60% of itself, and typically moves a centre by 0.1 eV, or by 0.3 for an early metal's d and 0.7 for a metal's p."}, "notes": ["Our DFT code projects the states on free atoms' orbitals, made orthogonal by Löwdin's method, and our own script averages over energy, so counts and shares are approximate.", "A shell's centre is the mean energy of the middle 80% of its filled states, over all its element's atoms, and its marks are the means around their 10% and 90% points. Its count includes its share of the bonds, so a formally empty shell has one too.", "Energies are from the Fermi level, and states are counted down to −12 eV. A shell may have gaps between its marks, so its centre is a mean and needn't be a level. Weight in a distant band can pull a mark far out, and the centre too.", "Densities of states are of both spins, and are converged to about 5%, except beside narrow peaks and in dips. Those at the Fermi level are averaged over about 0.1 eV, so beside a steep edge they take in its tail.", "The empty d shell of Ca is projected on for the shares, and not for the counts.", "The d shell of Ca is wide enough to take in part of the neighbours' states, so its weight at the Fermi level can be too high."], "caution": "Some of these results are doubtful; see the notes after them.", "structure": {"cell": {"a": 3.594, "c": 7.283}, "sites": [["Ca", "2g", 0, 0, 0.2381], ["Cu", "1c", 0.5, 0.5, 0], ["Ag", "1d", 0.5, 0.5, 0.5]], "relaxed_in": "r²SCAN", "starting_structure": "a calculated one from the Alexandria database"}, "values": {"filled_shells": {"Cu 3d": {"electrons_per_atom": 9.9, "centre_eV": -2.82, "lower_mark_eV": -3.1, "upper_mark_eV": -2.5}, "Ag 4d": {"electrons_per_atom": 9.9, "centre_eV": -5.11, "lower_mark_eV": -5.4, "upper_mark_eV": -4.8}}, "states_at_the_fermi_level_per_eV_per_atom": 0.76, "mean_states_per_eV_per_atom_in_ranges_from_the_fermi_level": {"−1.5 to 0 eV": 0.35, "−0.3 to 0 eV": 0.67, "0 to 0.3 eV": 0.78, "0 to 1.5 eV": 0.61}, "shares_at_the_fermi_level_percent": {"Ca 3d": 53, "Cu 3d": 2, "Ag 4d": 1, "the rest": 44}, "states_at_the_fermi_level_per_eV_per_atom_of_its_element": {"Ca 3d": 0.81, "Cu 3d": 0.063, "Ag 4d": 0.031}}, "ground_state": {"method": "r²SCAN", "program": "our DFT code", "energy_above_hull_meV_per_atom": 78, "magnetic_order": "none"}, "notes_on_the_results": {"notes": ["Within 1.5 eV of the Fermi level the density of states, per eV and atom and averaged over about 0.1 eV, is highest (0.80) at +0.05 eV. Within 1.5 eV of the Fermi level it is lowest (0.22) at −1.25 eV.", "The rest of the states lies in shells that aren't named, such as most elements' outer s, or in no orbital, as between the atoms. At the Fermi level it is so large that the named shells are a poor description. Most metals' empty p shells aren't projected on, so their neighbours' counts and shares take in part of that weight.", "The remaining notes are on the crystal's structure and ground state.", "Another structure of this formula, one from the Materials Project in space group Amm2, lies 58 meV per atom below the crystal."]}, "run_times": {"this_property": ["Our DFT code, r²SCAN single point with density of states, 2 runs (4 atoms, 500 k-points, 2,916-point k-mesh for the density of states): 32 to 33 s each on 4 vCPUs (Intel Xeon).", "Of these, the runs added for the analysis of the shells (methods run: r²SCAN) used 2.1 vCPU-minutes.", "Of these, the runs added for the analysis of the Fermi level (methods run: r²SCAN) used 2.2 vCPU-minutes.", "A calculation may also rest on runs that weren't added for it."]}}